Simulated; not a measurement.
{"guest": "Si", "face": "NiSi(010)", "about": "Si in place of Ni, from the face inwards. That bears on whether it gathers at the face of a growing film of NiSi, or is buried in it. The face was cut from the crystal with a = 5.16, b = 3.36, c = 5.60 Å, with Ni and Si outermost.", "method": "Plane-wave PAW DFT in VASP 6.6.1, with its usual datasets at 450 eV. rev-vdW-DF2 made the structures, from the proposals of the learned potential PET-MAD. RPBE, BEEF-vdW and r²SCAN+rVV10 are single points on those, with all lengths scaled to each one's own lattice. The face is an ideal one, in a small cell with no other defect, and energies are electronic unless they say otherwise. The slab is Ni28Si28, 10.0 Å thick with its lowest 16 atoms held, in a cell of 0.58 nm² by 23.6 Å. Its k-mesh is 3×3 for structures and 5×5 for energies, which are extrapolated from a Gaussian smearing of 0.2 eV, and have a dipole correction. The slab's runs have no spin, and each state was tested for a magnet from one start in rev-vdW-DF2. Against rev-vdW-DF2's, lengths are +1.0% in RPBE, +0.5% in BEEF-vdW, -0.8% in r²SCAN+rVV10. The guest is counted from solid Si, and the atom that it replaces from ferromagnetic solid Ni, which needn't be in equilibrium with this compound.", "search": "One Ni atom was replaced in each of 4 of its planes. At each site, PET-MAD relaxed 32 starts up to 1.5 Å off the site, and DFT the lowest one or two that stayed within 2.4 Å of it and left the other atoms on theirs. Any structure in which whole planes of the film had slid was set aside, even if lower, since these values are for the unfaulted film. The guest may be lower between the atoms, on top of the face, or where a neighbour has filled the site, none of which is sought here, and nor is any barrier.", "known_errors": ["Our check against measurements, mostly quoted ones, had only lone atoms in pure metals, with no halogen and only two on a lattice site. It added the interstitials' zero-point energies. For the deepest H's energy against the enthalpy of solution in the bulk, in 14 cases (H), rev-vdW-DF2 was off by a mean 0.11 eV (24% of their mean size), and by 21% in the changes between them, which met our mark. The first figure is 42% in RPBE, 52% in BEEF-vdW and 23% in r²SCAN+rVV10. For the face's state against the deepest, beside the enthalpy of segregation, in 15 cases (C, S, Si and H), rev-vdW-DF2 was off by a mean 0.29 eV (23% of their mean size), and by 56% in the changes between them, which missed our mark. The first figure is 25% in RPBE, 25% in BEEF-vdW and 30% in r²SCAN+rVV10. Those on a lattice site were off by 0.70 eV (50%) and 0.75 eV (79%), against measurements that we had marked beforehand as weak.", "In random samples, the differences between a case's states and tops moved by a mean 0.01 eV (1% of their mean size) and at most 0.10 eV, in 174 cases, with two more k-points each way in rev-vdW-DF2. Lone atoms' formation energies then moved by a mean 0.01 eV (1% of their mean size) and at most 0.14 eV, in 171 cases. The Bader charges' grid wasn't tested.", "Our DFT code, a second code with its own datasets, differed on the energies between states and tops by a mean 0.02 eV (1% of their mean size) and at most 0.14 eV, in 122 cases, and in r²SCAN+rVV10 by a mean 0.02 eV (1% of their mean size) and at most 0.15 eV, in 122 cases. It didn't repeat the formation energies.", "On lattice sites, a larger slab moved those differences in rev-vdW-DF2 by a mean 0.11 eV (13% of their mean size) and at most 0.53 eV, in 18 cases, and the formation energies by a mean 0.09 eV (5% of their mean size) and at most 0.59 eV, in 20 cases.", "Between the atoms, a larger slab moved those differences in rev-vdW-DF2 by a mean 0.08 eV (4% of their mean size) and at most 0.37 eV, in 9 cases, and the formation energies by a mean 0.05 eV (4% of their mean size) and at most 0.20 eV, in 9 cases.", "With three times the starts, on the same potential, 1 of 119 states and 1 of 15 tops were new or over 0.05 eV lower."], "sites": [{"site_under_the_outermost_atoms_Å": 0.1, "the_guest_lies": "in the site", "formation_energy_eV": {"rev-vdW-DF2": 0.78, "RPBE": 0.81, "BEEF-vdW": 0.81, "r²SCAN+rVV10": 0.74, "range": "0.07 eV, 9% of their mean size", "signs": "agree"}, "energy_over_that_at_5.0_Å_eV": {"rev-vdW-DF2": -1.81, "RPBE": -1.66, "BEEF-vdW": -1.67, "r²SCAN+rVV10": -1.99, "range": "0.33 eV, 19% of their mean size", "signs": "agree"}, "in_rev-vdW-DF2": {"move_off_the_site_Å": 0.34, "height_over_the_clean_face's_outermost_atoms_Å": 0.22, "nearest_neighbours_Å": {"Ni": [2.3, 2.44], "Si": [2.41, 2.45, 2.56]}, "bader_charge_e": 0.19, "largest_move_of_a_film_atom_Å": 0.95, "it_and_its_neighbours_Å": "Si 0.00 0.00 0.22; Ni -1.04 -2.03 -0.04; Si -0.09 2.41 0.16; Ni 1.99 1.37 -0.13; Si 1.51 -0.18 -1.70; Si -1.58 -0.63 -1.70"}}, {"site_under_the_outermost_atoms_Å": 1.6, "the_guest_lies": "in the site", "formation_energy_eV": {"rev-vdW-DF2": 1.84, "RPBE": 1.8, "BEEF-vdW": 1.81, "r²SCAN+rVV10": 1.96, "range": "0.16 eV, 9% of their mean size", "signs": "agree"}, "energy_over_that_at_5.0_Å_eV": {"rev-vdW-DF2": -0.74, "RPBE": -0.67, "BEEF-vdW": -0.67, "r²SCAN+rVV10": -0.76, "range": "0.09 eV, 13% of their mean size", "signs": "agree"}, "in_rev-vdW-DF2": {"move_off_the_site_Å": 0.45, "height_over_the_clean_face's_outermost_atoms_Å": -1.21, "nearest_neighbours_Å": {"Si": [2.39, 2.47, 2.51, 2.56, 2.59, 2.71], "Ni": [2.4, 2.47, 2.62]}, "bader_charge_e": 0.08, "largest_move_of_a_film_atom_Å": 0.54, "it_and_its_neighbours_Å": "Si 0.00 0.00 -1.21; Si 0.53 -1.63 0.45; Ni -1.63 1.41 -0.15; Si -2.43 -0.16 -1.61; Ni 2.02 1.38 -1.56; Si 2.31 -0.95 -1.51; Si 0.65 1.92 0.35; Si 0.20 -1.53 -3.30; Ni -1.30 -2.24 -1.64; Si 0.52 1.61 -3.33"}}, {"site_under_the_outermost_atoms_Å": 3.3, "the_guest_lies": "in the site", "formation_energy_eV": {"rev-vdW-DF2": 2.52, "RPBE": 2.41, "BEEF-vdW": 2.42, "r²SCAN+rVV10": 2.66, "range": "0.25 eV, 10% of their mean size", "signs": "agree"}, "energy_over_that_at_5.0_Å_eV": {"rev-vdW-DF2": -0.07, "RPBE": -0.06, "BEEF-vdW": -0.06, "r²SCAN+rVV10": -0.07, "range": "0.01 eV, of values near zero", "signs": "agree"}, "in_rev-vdW-DF2": {"move_off_the_site_Å": 0.08, "height_over_the_clean_face's_outermost_atoms_Å": -3.25, "nearest_neighbours_Å": {"Si": [2.42, 2.43, 2.47, 2.53, 2.54, 2.55], "Ni": [2.55, 2.6, 2.69, 2.7]}, "bader_charge_e": 0.1, "largest_move_of_a_film_atom_Å": 0.23, "it_and_its_neighbours_Å": "Si 0.00 0.00 -3.25; Si -0.33 1.61 -5.03; Si 2.42 0.21 -3.24; Si -0.31 1.63 -1.43; Si -0.65 -1.66 -5.04; Si -0.65 -1.64 -1.42; Ni -2.14 -1.37 -3.26; Si -2.38 0.92 -3.25; Ni 1.24 2.29 -3.26; Ni 1.62 -1.37 -4.90; Ni 1.64 -1.38 -1.61"}}, {"site_under_the_outermost_atoms_Å": 5.0, "the_guest_lies": "in the site", "formation_energy_eV": {"rev-vdW-DF2": 2.58, "RPBE": 2.47, "BEEF-vdW": 2.48, "r²SCAN+rVV10": 2.73, "range": "0.26 eV, 10% of their mean size", "signs": "agree"}, "in_rev-vdW-DF2": {"move_off_the_site_Å": 0.07, "height_over_the_clean_face's_outermost_atoms_Å": -4.92, "nearest_neighbours_Å": {"Si": [2.43, 2.43, 2.44, 2.53, 2.54, 2.54], "Ni": [2.56, 2.59, 2.67, 2.7]}, "bader_charge_e": 0.12, "largest_move_of_a_film_atom_Å": 0.2, "it_and_its_neighbours_Å": "Si 0.00 0.00 -4.92; Si -2.42 -0.21 -4.93; Si 0.33 -1.61 -3.13; Si 0.32 -1.61 -6.72; Si 2.37 -0.91 -4.92; Si 0.65 1.66 -6.72; Si 0.66 1.67 -3.12; Ni 2.15 1.39 -4.93; Ni -1.24 -2.28 -4.93; Ni -1.61 1.38 -3.30; Ni -1.63 1.39 -6.58"}}], "doubts": ["Some of these results are doubtful; see the notes after them."], "notes_on_the_results": {"doubts": ["The state at 1.6 Å isn't the lowest that was found. A structure with one of the film's atoms moved by over 1.5 Å lies 0.34 eV lower, in rev-vdW-DF2 on the structures' mesh, and such structures weren't sought for themselves."]}, "run_times": ["rev-vdW-DF2 single points on a crystal at several volumes in VASP, 3 runs (1 to 8 atoms): 356 to 1,259 s each on 16 vCPUs (AMD EPYC).", "RPBE single points on a crystal at several volumes in VASP, 3 runs (1 to 8 atoms): 23 to 200 s each on 16 vCPUs (AMD EPYC).", "BEEF-vdW single points on a crystal at several volumes in VASP, 3 runs (1 to 8 atoms): 380 to 592 s each on 16 vCPUs (AMD EPYC).", "r²SCAN+rVV10 single points on a crystal at several volumes in VASP, 3 runs (1 to 8 atoms): 106 to 719 s each on 16 vCPUs (AMD EPYC).", "a search with the learned potential PET-MAD, 5 runs (56 atoms): 43 to 72 s each on 16 vCPUs (AMD EPYC).", "rev-vdW-DF2 relaxation of a slab in VASP, with the learned potential PET-MAD choosing the steps, 8 runs (56 atoms): 344 to 615 s each on 16 vCPUs (AMD EPYC, Intel Xeon).", "rev-vdW-DF2 single point on a slab in VASP, with Bader's charges by critic2, 5 runs (56 atoms): 396 to 583 s each on 16 vCPUs (AMD EPYC, Intel Xeon).", "RPBE, BEEF-vdW and r²SCAN+rVV10 single points on a slab in VASP, 5 runs (56 atoms): 1,510 to 3,005 s each on 16 vCPUs (AMD EPYC, Intel Xeon).", "rev-vdW-DF2 test for spin in VASP, 5 runs (56 atoms): 1,442 to 3,874 s each on 16 vCPUs (AMD EPYC, Intel Xeon)."]}